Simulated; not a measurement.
{"formula": "CsRbPbF6", "space_group": "P312", "property": "relaxed structure and formation energy", "method": {"name": "r²SCAN", "program": "dft", "known_error": "On oxides and halides in our tests, it missed measured formation enthalpies by 0.07 eV per atom and volumes by 1% on average. Its competing phases and elements may have used any of our builds. Put on one zero, their energies agreed within 0.13 meV per atom in nine of ten, but about one magnetic run in fifty ended in another state."}, "notes": ["A learned potential took the relaxation's first steps, and DFT finished it. No distortion of lower symmetry was looked for, except any that an order of spins or orbitals brings, so the crystal may be unstable against one.", "The values with spin–orbit coupling rest on a further run, with no atom moved. All the others leave it out. In our tests on four compounds of Pb, formation energies lay 0.12 eV per atom below measured enthalpies on average without the coupling, and 0.03 below with it.", "The hull is built from a list of measured and predicted phases of these elements, in the same method. Most of those were relaxed by a learned potential and then loosely by DFT, which in a few left the potential's cell as it was.", "Without spin–orbit coupling, which lowers free atoms of Tl, Pb, Bi and Po, the cohesive energy is too high.", "The formation energy is relative to bcc Cs, bcc Rb, fcc Pb and F₂ molecules.", "Our list of phases has no other structure of this formula, so none was compared.", "The gap of a halide in r²SCAN is typically 25 to 35% too narrow, by our tests."], "structure": {"cell": {"a": 6.724, "c": 5.626}, "sites": [["Cs", "1a", 0, 0, 0], ["Rb", "1d", "1/3", "2/3", 0.5], ["Pb", "1f", "2/3", "1/3", 0.5], ["F", "6l", 0.4098, 0.0753, 0.7053]], "relaxed_in": "r²SCAN", "before_relaxation": {"source": "a calculated one from the Alexandria database", "space_group": "P312", "cell": {"a": 6.816, "c": 5.613}, "sites": [["Cs", "1a", 0, 0, 0], ["Rb", "1d", "1/3", "2/3", 0.5], ["Pb", "1f", "2/3", "1/3", 0.5], ["F", "6l", 0.4086, 0.0737, 0.7079]]}}, "values": {"formation_energy_eV_per_atom": -2.593, "energy_above_hull_meV_per_atom": 53, "cohesive_energy_eV_per_atom": 3.65, "band_gap_eV": 4.62, "gap_is_direct": false, "least_direct_gap_eV": 4.64, "density_g_per_cm3": 4.07, "volume_Å3_per_atom": 24.48, "magnetic_order": "none", "formation_energy_with_spin_orbit_eV_per_atom": -2.561, "band_gap_with_spin_orbit_eV": 4.61, "least_direct_gap_with_spin_orbit_eV": 4.63, "dimensions_of_bonding": 3, "is_polar": false, "nearest_neighbours_Å": {"Pb–F": 2.08, "Rb–F": 2.78, "Cs–F": 3.03}, "neighbours": {"Cs": "6 F at 3.03 Å [CsF₆ octahedron, angles 76 to 100°]", "Rb": "6 F at 2.78 Å", "Pb": "6 F at 2.08 Å [PbF₆ octahedron]", "F": "1 Pb at 2.08 Å, 1 Rb at 2.78 Å and 1 Cs at 3.03 Å"}, "shortest_distances_of_other_pairs_Å": {"Rb–Pb": 3.88}, "lowest_mixture_of_other_formulas": [{"formula": "Cs2PbF6", "space_group": "P-3m1", "share_of_atoms": 0.5, "formation_energy_eV_per_atom": -2.656, "structure_is_by_analogy": true}, {"formula": "Rb2PbF6", "space_group": "P-3m1", "share_of_atoms": 0.5, "formation_energy_eV_per_atom": -2.636, "structure_is_by_analogy": true}], "energy_above_that_mixture_meV_per_atom": 53}, "notes_on_the_results": {"notes": ["No moments survive from a start with parallel spins.", "The band gap is indirect, from a point near k = (0, 0, 0.12) to Γ. At their nearest, the two edges' k-points lie 0.13 Å⁻¹ apart. The least direct gap lies at a point near k = (0, 0, 0.03). Here k is in the reciprocal axes of the conventional cell."]}, "run_times": {"relaxation_and_ground_state": ["The learned potential PET-MAD, first guess at the structure, which DFT may not use (9 atoms): 12 s on 4 vCPUs (AMD EPYC).", "r²SCAN single point, 3 runs (9 atoms): from 9 s (36 k-points) to 21 s (4×4×4 k-mesh, spin-polarised) on 4 vCPUs (Intel Xeon), summing to 50 s.", "r²SCAN relaxation (9 atoms, 4×4×4 k-mesh, 6 steps): 21 s on 4 vCPUs (Intel Xeon).", "r²SCAN single point with band energies, 3 runs (9 atoms, 4×4×4 k-mesh): from 11 s (bands at 6 k-points) to 20 s (bands at 45 k-points) on 4 vCPUs (Intel Xeon), summing to 46 s.", "r²SCAN+SOC single point with band energies (9 atoms, 36 k-points, bands at 12 k-points): 33 s on 4 vCPUs (Intel Xeon).", "Together these used 11 vCPU-minutes."]}}